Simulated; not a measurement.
{"formula": "CaAl4O7", "space_group": "C2/c", "property": "relaxed structure and ground state", "method": {"name": "B3LYP", "program": "dft", "in_general": "The crystal is relaxed with density functional theory in a plane-wave PAW code, using B3LYP, a hybrid functional that was fitted to molecules, with a fifth of exact exchange, with spin. DFT starts from a learned potential's guess (PET-MAD or PET-OMat) where that lies near the starting structure, and from the starting structure too where the guess goes far. A few collinear magnetic orders are tried wherever a moment survives, and the relaxation keeps the starting symmetry unless such an order lowers it. All this is at 0 K, for perfectly ordered crystals, without zero-point energy, spin–orbit coupling, a Hubbard U or long-range dispersion forces. Here r²SCAN relaxes each crystal first and searches its magnetic orders. B3LYP then relaxes it again on a coarser k-mesh, and its energy is corrected to the usual mesh by the change that r²SCAN shows between the two. In HSE06, where we tested it, that leaves an error of about 2 meV per atom in an insulator, and up to 20 in a metal. Where both functionals give a crystal no moments and a gap of over 0.15 eV, and r²SCAN shows that the coarser mesh displaces its structure, that is corrected in the same way."}, "structure": {"cell": {"a": 12.902, "b": 8.919, "c": 5.483, "beta": 105.86}, "sites": [["Ca", "4e", 0, 0.1983, 0.25], ["Al", "8f", 0.1213, 0.4393, 0.7492], ["Al", "8f", 0.163, 0.0851, 0.8066], ["O", "4e", 0, 0.4711, 0.25], ["O", "8f", 0.1163, 0.0543, 0.0745], ["O", "8f", 0.1186, 0.254, 0.6545], ["O", "8f", 0.1933, 0.4461, 0.0819]], "relaxed_in": "B3LYP", "starting_structure": "a measured one from the Crystallography Open Database", "before_relaxation": {"space_group": "C2/c", "cell": {"a": 12.886, "b": 8.883, "c": 5.442, "beta": 106.9}, "sites": [["Ca", "4e", 0, 0.1894, 0.25], ["Al", "8f", 0.1212, 0.4414, 0.7419], ["Al", "8f", 0.163, 0.0854, 0.8076], ["O", "4e", 0, 0.4714, 0.25], ["O", "8f", 0.1155, 0.0514, 0.0653], ["O", "8f", 0.1183, 0.2535, 0.6483], ["O", "8f", 0.1952, 0.443, 0.0829]]}}, "values": {"volume_Å3_per_atom": 12.64, "density_g_per_cm3": 2.85, "formation_energy_eV_per_atom": -3.463, "band_gap_eV": 6.09, "least_direct_gap_eV": 6.09, "magnetic_order": "none"}, "measured": ["Measured at 295 K: a = 12.886 Å, b = 8.883 Å, c = 5.442 Å and β = 106.90° (Personal communication to COD, 2012; COD 3500014). The relaxed volume is 1.8% larger. In the measured cell, the relaxed fractional coordinates put every atom within 0.08 Å of its measured place."], "notes_on_the_results": {"notes": ["Relaxed CaAl₄O₇: space group C2/c, 24 atoms in the primitive cell, 12.64 Å³ per atom, 2.85 g/cm³", "Neighbours: Ca has 7 O (5 at 2.37 to 2.43 and 2 at 3.01 Å). Al1 and Al2 have 4 O at 1.73 to 1.81 Å [AlO₄ tetrahedron, angles 101 to 119°]. O1 and O3 have 2 Al at 1.73 to 1.76 Å (126 to 135° apart) and 1 Ca at 2.38 to 2.43 Å. O2 has 2 Al at 1.75 and 1.76 Å (126° apart) and 2 Ca at 2.37 and 3.01 Å. O4 has 3 Al (1 at 1.79 and 2 at 1.81 Å). The shortest Al–Al distance is 2.95 Å and Ca–Al 3.25 Å.", "Formation energy: −3.463 eV per atom, from fcc Ca (space group Fm-3m), fcc Al (space group Fm-3m) and O₂ molecules.", "Magnetism: no moments.", "r²SCAN had relaxed the crystal to 12.42 Å³ per atom.", "Band gap (B3LYP): 6.09 eV, direct, at Γ. On this structure r²SCAN's gap is 4.63 eV, and direct."]}, "run_times": {"this_calculation": ["r²SCAN single point, 2 runs (24 atoms): 5 s (12 k-points) and 15 s (36 k-points, spin-polarised) on 4 vCPUs (AMD EPYC).", "r²SCAN single point, 2 runs (24 atoms, 135 k-points): 6 to 9 s each on 16 vCPUs (AMD EPYC).", "r²SCAN relaxation (24 atoms, 36 k-points, 6 steps): 7 s on 16 vCPUs (AMD EPYC).", "B3LYP relaxation (24 atoms, 12 k-points, 5 steps): 21 s on 16 vCPUs (AMD EPYC).", "r²SCAN single point with band energies (24 atoms, 32 k-points, bands at 78 k-points): 10 s on 16 vCPUs (AMD EPYC).", "r²SCAN single point with band energies (24 atoms, 32 k-points, bands at 5 k-points): 8 s on 4 vCPUs (AMD EPYC).", "B3LYP single point (24 atoms, 30 k-points): 12 s on 16 vCPUs (AMD EPYC).", "Together these used 19 vCPU-minutes."]}}